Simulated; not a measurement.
{"formula": "Sb(SH)S", "space_group": "Pnma", "property": "Mössbauer parameters", "of": {"nucleus": "121Sb"}, "method": {"name": "r²SCAN+rVV10", "program": "dft", "known_error": "In our tests its isomer shifts missed 16 measured ones by 0.5 mm/s on average, and its quadrupole couplings missed 83 measured ones of various elements, three of them Sb's, by 10% in the median."}, "notes": ["The parameters are for atoms at rest. Velocities are for the γ ray of 37.13 keV. The coupling is eQVzz, for the ground level's tabulated quadrupole moment Q of −543 mb (Stone, IAEA, INDC(NDS)-0833, 2021).", "The isomer shift is against InSb, from the density at the nucleus by a straight line that is fitted to the measured shifts of 16 sites. In our tests that line put InSb itself at +0.47 mm/s, and not at zero. How well it ranks similar crystals hasn't been tested.", "Spin–orbit coupling is left out, which can move the gradients at and beside Sb. In our tests it moved some heavy elements' by next to nothing, and Bi's in Bi₂Se₃ by over half.", "The remaining notes are on the crystal's structure and ground state.", "The gap in r²SCAN+rVV10 is typically 20 to 30% too narrow, by our tests."], "caution": "The crystal's structure or ground state is in some doubt; see the notes after the results.", "structure": {"cell": {"a": 8.409, "b": 3.913, "c": 9.829}, "sites": [["Sb", "4c", 0.1028, 0.25, 0.1463], ["H", "4c", 0.4063, 0.25, 0.8984], ["S", "4c", 0.0278, 0.25, 0.6917], ["S", "4c", 0.3361, 0.25, 0.4558]], "relaxed_in": "r²SCAN+rVV10", "starting_structure": "a calculated one from the Alexandria database"}, "values": {"sites": {"Sb": {"isomer_shift_mm_per_s": -6.38, "quadrupole_coupling_mm_per_s": 10.4, "Vzz_1e21_V_per_m2": -23.7, "asymmetry": 0.05, "Vzz_axis": "towards a neighbouring S"}}}, "ground_state": {"method": "r²SCAN+rVV10", "program": "dft", "energy_above_hull_meV_per_atom": 0, "magnetic_order": "none"}, "notes_on_the_results": {"notes": ["By Löwdin's projections, Sb's valence shell holds 1.88 s and 2.35 p electrons, of which the p orbital along the axis of Vzz holds 0.88 electrons, and the two across it 0.74 each on average. These counts move charge from anions to cations, so they compare only between sites with like neighbours, and to about 0.03 electron. In our tests an imbalance of under 0.2 electron followed the gradient poorly. In a few test crystals an s electron was worth about −19 mm/s of shift, and a p electron +1.", "The remaining notes are on the crystal's structure and ground state.", "The crystal's relaxation moved far from the starting structure."]}, "run_times": {"this_property": ["r²SCAN+rVV10 single point with electric field gradients (16 atoms, 126 k-points): 9 s on 16 vCPUs (Intel Xeon).", "r²SCAN+rVV10 single point (16 atoms, 126 k-points): 5 s on 16 vCPUs (AMD EPYC).", "Together these used 3.7 vCPU-minutes."]}}